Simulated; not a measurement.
{"formula": "La6CuIn5", "space_group": "Cmmm", "property": "optical response and colour of a metal", "method": {"name": "r²SCAN", "program": "dft", "known_error": "In our tests on 21 metals, its reflectance near 633 nm missed the measured one by 4 percentage points in the median, but by 19 to 28 in copper, TiN and AuAl₂, and in an earlier test by 38 in VN."}, "notes": ["The spectrum is that of independent particles, without local fields or spin–orbit coupling. The free electrons' damping isn't calculated, but taken as 0.1 eV. The transitions between bands are smeared by 0.1 eV, and their lifetimes, which would smooth peaks and dips, are left out.", "A reflectance is a flat surface's at normal incidence, and the colour is that of its mirror reflection in daylight. They and ε are means over polarisations. The film is free-standing and has that mean ε, and the sunlight is AM1.5G. The sphere is far smaller than the wavelength, and a value for a range is a mean over photon energy. The dip is the lowest clear local minimum from 390 to 750 nm, and its place is only rough.", "r²SCAN misplaces the f levels of La, so the transitions from or to them are unreliable.", "The lowest plasmon is taken as the first energy at which ε₁ rises through zero with an ε₂ under 2, or under 5 if that zero is sharp. The strongest peak of energy loss can lie far higher. Over 8 eV ε₁ often grazes zero, so the plasmon can be many eV wide, and another zero could have counted. Its energy hasn't been tested against measurement."], "structure": {"cell": {"a": 5.537, "b": 16.631, "c": 7.859}, "sites": [["La", "4k", 0, 0, 0.238], ["La", "8n", 0, 0.3396, 0.2427], ["Cu", "2b", 0.5, 0, 0], ["In", "2c", 0.5, 0, 0.5], ["In", "4i", 0, 0.1678, 0], ["In", "4j", 0, 0.1695, 0.5]], "relaxed_in": "r²SCAN", "starting_structure": "a calculated one from the Alexandria database"}, "values": {"unscreened_plasma_energy_of_free_electrons_eV": 2.38, "least_unscreened_plasma_energy_over_polarisations_eV": 2.29, "polarisation_of_plasmon_and_onset": "along b", "lowest_plasmon_eV": 11.46, "interband_onset_eV": null, "reflectance_percent": {"450 nm": 55, "550 nm": 59, "633 nm": 55, "650 nm": 56}, "permittivity_at_633_nm": {"ε1": -1.2, "ε2": 20}, "dip_in_reflectance": {"wavelength_nm": 620, "reflectance_percent": 55}, "interband_ε2": {"0.5 eV": 36, "0.75 eV": 30, "1 eV": 42, "1.25 eV": 38, "1.5 eV": 29, "2 eV": 21, "3 eV": 10, "5 eV": 5.2}, "plasmonic_quality_−ε1/ε2_at_633_nm": 0.06, "colour_CIELAB": {"L*": 81, "a*": -4, "b*": 2, "C*": 5}, "sunlight_absorbed_by_an_opaque_piece_percent": 41, "daylight_through_a_10_nm_film_percent": 22, "width_of_hyperbolic_range_eV": 0.0, "absorption_of_a_small_sphere_in_water_um2_per_um3": {"400 to 700 nm": 18, "700 to 1350 nm": 4.5}, "mean_interband_ε2_from_800_to_2500_nm": 35}, "ground_state": {"method": "r²SCAN", "program": "dft", "energy_above_hull_meV_per_atom": 58, "magnetic_order": "none"}, "notes_on_the_results": {"notes": ["The free electrons' plasma energy is 2.38 eV (2.3 along a, 2.5 along b and 2.3 along c). The plasmon is given for light polarised along b, where the crystal conducts best. That polarisation's ε₁ first rises through zero at 0.58 eV, but with an ε₂ of 28 that is too damped to count as a plasmon. The lowest zero that is sharp, or has little loss, is the plasmon at 11.46 eV.", "Up to 8 eV, the mean ε₂ of the transitions between bands has local peaks of 43 at 1.0 eV and 6.5 at 5.6 eV. For light polarised along b, the ε₂ of the transitions between bands is already over 1 at 0.3 eV, the lowest energy that is looked at, so no onset is given. A clear window, in which it stays under 1 just above the plasmon, is looked for only where the plasmon lies under 5 eV.", "The absorption of a small sphere of it in water has no strong, clear peak between 0.5 and 5 eV, but rises to 90 μm² per μm³ by 5 eV. The sphere's plasmon needs ε₁ near −3.5 and a small ε₂.", "From 0.51 eV to 0.59 eV, ε₁ is negative for one polarisation and positive for another. But to count as hyperbolic it has to be larger in size than ε₂ in both, and no such range is 0.05 eV wide. Within that stretch it comes nearest at 0.55 eV, where ε is −5.6 + 39i along a, −4.6 + 31i along b and 4.6 + 35i along c."]}, "run_times": {"this_property": ["r²SCAN single point with independent-particle optics (12 atoms, 162 k-points, 247 bands, k·p interpolation between the k-points): 4.4 min on 4 vCPUs (AMD EPYC)."]}}